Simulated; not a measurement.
{"formula": "AgZnPO4", "space_group": "P2_1/c", "property": "orbital make-up of the electronic states", "method": {"name": "r²SCAN, with Löwdin's projections of the states", "program": "our DFT code", "known_error": "In our tests on 61 crystals, our DFT code and VASP agreed within 0.05 eV on a centre and 1 point on a share nine times in ten, but another choice of orbitals often changes a share by 10 to 60% of itself, and typically moves a centre by 0.1 eV, or by 0.3 for an early metal's d and 0.7 for a metal's p."}, "notes": ["Our DFT code projects the states on free atoms' orbitals, made orthogonal by Löwdin's method, and our own script averages over energy, so counts and shares are approximate.", "A shell's centre is the mean energy of the middle 80% of its filled states, over all its element's atoms, and its marks are the means around their 10% and 90% points. Its count includes its share of the bonds, so a formally empty shell has one too.", "What a shell has below the lowest energy that is counted, as in the 2s bands of N, O and F, is left out, so its count can be short.", "In our tests against measurement (in arXiv:1505.05245 and arXiv:2007.11150), r²SCAN put the d states of Zn and Cd 1.6 to 3.2 eV too high.", "Energies are from the valence-band top, and states are counted down to −12 eV, or −17 for Zn 3d. A shell may have gaps between its marks, so its centre is a mean and needn't be a level. Weight in a distant band can pull a mark far out, and the centre too.", "The shares of the highest filled and the lowest empty state are means over any states that are degenerate with them. Those within 0.3 eV can differ, since a flatter band nearby can outweigh that state.", "The remaining notes are on the crystal's structure and ground state.", "r²SCAN puts Cu's and Ag's filled d levels too high, so such a compound's gap is typically 0.8 to 1.5 eV too narrow, and can close."], "caution": "Some of these results are doubtful; see the notes after them.", "values": {"filled_shells": {"Ag 4d": {"electrons_per_atom": 9.9, "centre_eV": -1.42, "lower_mark_eV": -3.2, "upper_mark_eV": -0.4}, "Zn 3d": {"electrons_per_atom": 9.9, "centre_eV": -4.76, "lower_mark_eV": -6.4, "upper_mark_eV": -2.7}, "P 3p": {"electrons_per_atom": 1.1, "centre_eV": -6.05, "lower_mark_eV": -7.2, "upper_mark_eV": -3.1}, "O 2p": {"electrons_per_atom": 5.1, "centre_eV": -3.92, "lower_mark_eV": -7.4, "upper_mark_eV": -1.1}}, "shares_within_0.3_eV_of_the_valence_band_top_percent": {"Ag 4d": 59, "O 2p": 37, "Zn 3d": 1, "the rest": 3}, "shares_within_0.3_eV_of_the_conduction_band_bottom_percent": {"O 2p": 4, "Ag 4d": 3, "the rest": 92}, "shares_of_the_highest_filled_state_percent": {"Ag 4d": 51, "O 2p": 45, "Zn 3d": 2, "the rest": 2}, "shares_of_the_lowest_empty_state_percent": {"Ag 4d": 4, "O 2p": 2, "the rest": 95}}, "structure": {"cell": {"a": 5.119, "b": 10.447, "c": 8.871, "beta": 124.08}, "sites": [["Ag", "4e", 0.1705, 0.1058, 0.4843], ["Zn", "4e", 0.3429, 0.6579, 0.5262], ["P", "4e", 0.3853, 0.1059, 0.2066], ["O", "4e", 0.0709, 0.1221, 0.1905], ["O", "4e", 0.3509, 0.671, 0.1155], ["O", "4e", 0.351, 0.1645, 0.0377], ["O", "4e", 0.4771, 0.5371, 0.7237]], "relaxed_in": "r²SCAN", "starting_structure": "a measured one from the Crystallography Open Database"}, "ground_state": {"method": "r²SCAN", "program": "our DFT code", "energy_above_hull_meV_per_atom": 0, "magnetic_order": "none"}, "notes_on_the_results": {"notes": ["The rest of the states lies in shells that aren't named, such as most elements' outer s, or in no orbital, as between the atoms. At the conduction-band bottom it is so large that the named shells are a poor description. Most metals' empty p shells aren't projected on, so their neighbours' counts and shares take in part of that weight.", "The remaining notes are on the crystal's structure and ground state.", "An estimate puts this formula's other structure higher. It rests on a stored DFT result in our DFT code's r²SCAN+rVV10, shifted by a fit to the scale of our DFT code's r²SCAN. Only the shift depends on a structure that a learned potential relaxed."]}, "run_times": {"this_property": ["Our DFT code, r²SCAN single point with density of states (28 atoms, 60 k-points, 528-point k-mesh for the density of states): 67 s on 16 vCPUs (AMD EPYC)."]}}